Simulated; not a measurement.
{"formula": "K2ZrCl4F2", "space_group": "C2/m", "property": "spin–orbit splittings at the band edges", "method": {"name": "r²SCAN with spin–orbit coupling", "program": "dft", "known_error": "In our tests on 11 semiconductors with no atom heavier than tellurium, r²SCAN's split-off energies were typically 5% under the measured ones (in Carrier and Wei, arXiv:cond-mat/0403409), while its gaps are usually too narrow, and its spin splittings have had only one test against measurement (Sakano et al., arXiv:1205.3005)."}, "notes": ["The bands, and so the gap, were made self-consistent with spin–orbit coupling, with no atom moved.", "The crystal has an inversion, which with time reversal keeps every level twofold, so no band's spins are split.", "The remaining notes are on the crystal's structure and ground state.", "The gap of a halide in r²SCAN+rVV10 is typically 25 to 35% too narrow, by our tests."], "values": {"r²SCAN_gap_without_the_coupling_eV": 4.07, "r²SCAN_gap_with_the_coupling_eV": 4.07, "valence_top_at": "Γ", "conduction_bottom_at": "Γ", "valence_spin_splitting_meV": 0, "valence_spin_splitting_coefficient_α_eV_Å": 0, "conduction_spin_splitting_meV": 0, "conduction_spin_splitting_coefficient_α_eV_Å": 0}, "structure": {"cell": {"a": 11.264, "b": 7.043, "c": 6.953, "beta": 128.63}, "sites": [["K", "4i", 0.2527, 0, 0.7991], ["Zr", "2a", 0, 0, 0], ["Cl", "8j", 0.0389, 0.2498, 0.2872], ["F", "4i", 0.2172, 0, 0.1466]], "relaxed_in": "r²SCAN+rVV10", "starting_structure": "a calculated one, made by putting other elements into a structure from the Materials Project or the Crystallography Open Database and relaxing it with the learned potential PET-OMat"}, "ground_state": {"method": "r²SCAN+rVV10", "program": "dft", "energy_above_hull_meV_per_atom": 43, "magnetic_order": "none"}, "notes_on_the_results": {"notes": ["Without the coupling, neither edge is a threefold level that lies clear of the other bands, so no split-off energy is given."]}, "run_times": {"this_property": ["r²SCAN single point, 2 runs (9 atoms): 4 s (48 k-points) and 16 s (192 k-points) on 4 vCPUs.", "r²SCAN single point with band energies, 2 runs (9 atoms, 48 k-points): 8 s (bands at 5 k-points) and 10 s (bands at 94 k-points) on 4 vCPUs.", "r²SCAN+SOC single point with band energies (9 atoms, 48 k-points, with a search for the band edges over many further k-points): 9 s on 16 vCPUs (AMD EPYC).", "Together these used 4.9 vCPU-minutes."]}}